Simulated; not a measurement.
{"formula": "SrNi2F8", "space_group": "C2", "property": "spontaneous polarisation and its reversal", "method": {"name": "r²SCAN+U (U = 2.4 eV on Ni), by the Berry phase along a path from a relaxed non-polar structure, at 0 K", "program": "The DFT code, with our own scripts for that structure, the path, the branch and the barrier", "known_error": "In our tests on 22 ferroelectric phases, the polarisation at 0 K was typically 28% from the one measured at finite temperature and usually too high, by half or more in all five with barriers under 5 meV per atom. At worst it was 6.6 times the measured one in SrBi₂Ta₂O₉ and 3.5 times in Sn₂P₂S₆, or 1.9 and 2.3 times other published values, which we took up only after seeing those misses. No measurement tests the barrier or the field."}, "notes": ["The polarisation by this route is the change from the reference, a non-polar structure halfway to the reversed crystal, on the one branch that the Berry phase follows over 7 points of a path from there to the crystal, which are interpolated and not relaxed. It is the charge that this route carries, and one that moves other atoms, or turns whole molecules, can give another size or the opposite sign.", "The reference is the top of the path. Another route could be easier.", "References were sought only in the crystal's primitive cell. An antipolar order that needs a larger cell wasn't tried, and could lie far lower, even below the crystal.", "The remaining notes are on the crystal's structure and ground state.", "In our tests on five chlorides and bromides, the gap in r²SCAN with a U was up to 1.5 eV too narrow. We have tested no fluoride, whose gap may be several eV too narrow.", "r²SCAN+U can choose the wrong magnetic order, or give one to a crystal that really has none."], "caution": "Some of these results are doubtful; see the notes after them.", "values": {"spontaneous_polarisation_μC_per_cm2": null, "switching_barrier_upper_bound_meV_per_atom": 218, "polar_well_depth_upper_bound_meV_per_atom": null, "ideal_switching_field_upper_bound_MV_per_cm": null, "polarisation_by_this_route_μC_per_cm2": 47.1, "its_components_along_the_axes_μC_per_cm2": {"b": 47.1}, "quanta_between_branches_μC_per_cm2": {"b": 54.4}, "shifts_along_the_polarisation_Å": {"Sr": 0.2, "Ni": 0.58, "F1": -0.03, "F2": 0.03, "F3": 0.22, "F4": -0.22}, "reference_band_gap_eV": 0.92, "reference_energy_above_the_crystal_meV_per_atom": null, "reference_structure": {"space_group": "C2/m", "cell": {"a": 12.253, "b": 5.011, "c": 4.92, "beta": 112.08}, "sites": [["Sr", "2a", 0, 0, 0], ["Ni", "4i", 0.2622, 0, 0.8078], ["F", "4i", 0.1904, 0, 0.4127], ["F", "4i", 0.402, 0, 0.769], ["F", "8j", 0.1472, 0.2433, 0.8374]]}}, "structure": {"cell": {"a": 11.849, "b": 4.778, "c": 5.237, "beta": 108.34}, "sites": [["Sr", "2a", 0, 0, 0], ["Ni", "4c", 0.2487, 0.0793, 0.7465], ["F", "4c", 0.1036, 0.4534, 0.1966], ["F", "4c", 0.1036, 0.2079, 0.699], ["F", "4c", 0.1931, 0.7608, 0.9262], ["F", "4c", 0.1936, 0.9133, 0.4111]], "relaxed_in": "r²SCAN+U (U = 2.4 eV on Ni)", "starting_structure": "a calculated one from the Open Quantum Materials Database"}, "ground_state": {"method": "r²SCAN+U", "program": "dft", "energy_above_hull_meV_per_atom": 38, "magnetic_order": "ferromagnetic", "kind_of_order_is_decided_in_this_method": false}, "notes_on_the_results": {"notes": ["Those differ slightly, which adds to the error of any difference between the runs, and can by itself fail a check.", "The polarisation is given as this route's and not as the crystal's, since the route carries so little charge for its barrier that a field is unlikely to drive it.", "Relaxed with its symmetry held, the reference came out 218 meV per atom above the crystal. It is given with its own axes, origin and order of sites.", "The shifts of the crystal's sites run from the reference to the crystal, and are measured from the mean of the F atoms. The largest shift in any direction is 0.75 Å, of F.", "The ideal field, which is too unsure to be given as a value, came out as 99.2 MV/cm, from the path's steepest slope of the energy against the polarisation, with the whole crystal turning over at once. Real crystals switch at far lower fields, by moving the walls between domains, if they don't break down first.", "The path has a gap at every point that was calculated.", "Another reference, in space group C2/m, lies 214 meV per atom above the crystal. It gives no polarisation, since the electrons' state and its Berry phase couldn't be followed smoothly to it.", "The lowest reference did relax, but we give no depth for the polar well where a calculation on its route failed or is in doubt.", "With a U this crystal's electrons have several states, which weren't searched again in the reference. That could therefore lie lower, so its energy, the well's depth and the field aren't given as values. Where a reference slides back into the crystal, it is relaxed again from a symmetric filling of the orbitals, which can leave it tens of meV per atom too high.", "The remaining notes are on the crystal's structure and ground state.", "The magnetic order is undecided, since the lowest states are too close to rank with confidence.", "The gap depends on the order: in r²SCAN+U and on the same k-points, another state, with opposed spins and no net moment, has a gap that is 0.15 eV wider."]}, "run_times": {"this_property": ["r²SCAN+U relaxation, 4 runs (11 atoms, spin-polarised): from 12 s (128 k-points, 2 steps) to 39 s (64 k-points, 19 steps) on 16 vCPUs (AMD EPYC), summing to 90 s.", "r²SCAN+U single point, 2 runs (11 atoms, 288 k-points, spin-polarised): 20 to 26 s each on 16 vCPUs (AMD EPYC).", "r²SCAN+U single point with band energies, 4 runs (11 atoms, 288 k-points, spin-polarised): from 27 s (bands at 24 k-points) to 52 s (bands at 260 k-points) on 16 vCPUs (AMD EPYC), summing to 2.6 min.", "r²SCAN+U single point with Berry-phase polarisation, 13 runs (11 atoms, 6×6×6 k-mesh, spin-polarised): 51 to 97 s each on 16 vCPUs (AMD EPYC), summing to 16 min.", "r²SCAN+U single point with Berry-phase polarisation, 5 runs (11 atoms, 6×6×6 k-mesh, spin-polarised): 10 to 19 s each on 16 vCPUs (AMD EPYC), summing to 77 s.", "Together these used 5.9 vCPU-hours."]}}